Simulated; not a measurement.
{"formula": "C14H14O2S", "space_group": "Pc", "property": "relaxed structure and formation energy", "method": {"name": "r²SCAN+rVV10", "program": "dft", "known_error": "On molecular and organic crystals with hydrogen in our tests, none with a Hubbard U, it put 14 formation energies 0.1 eV per atom below their measured enthalpies, and made volumes 5% too small, on average. Its competing phases and elements may have used any of our builds. Put on one zero, their energies agreed within 0.13 meV per atom in nine of ten, but about one magnetic run in fifty ended in another state."}, "notes": ["The hull is built from a list of measured and predicted phases of these elements, in the same method. Most of those were relaxed by a learned potential and then loosely by DFT, which in a few left the potential's cell as it was.", "The formation energy leaves out zero-point energy, which matters with so much hydrogen.", "The cohesive energy is relative to free atoms, and not to free molecules.", "An organic compound can lie far above the hull and still keep, since its bonds change only over high barriers.", "The groups are judged by their atoms' distances, and leave out bonds to metals.", "A label such as C1 counts that element's sites, in the structure's order.", "The formation energy is relative to graphite, H₂ molecules, O₂ molecules and orthorhombic S₈.", "Our list of phases has no other structure of this formula, so none was compared.", "In a crystal of molecules, the gap in r²SCAN+rVV10 was typically 35 to 45% narrower than by G₀W₀ in our tests."], "values": {"formation_energy_eV_per_atom": -0.139, "energy_above_hull_meV_per_atom": 171, "cohesive_energy_eV_per_atom": 4.96, "band_gap_eV": 4.02, "gap_is_direct": false, "least_direct_gap_eV": 4.05, "density_g_per_cm3": 1.45, "volume_Å3_per_atom": 9.11, "magnetic_order": "none", "covalent_groups_of_non_metals_per_formula_unit": {"C14H14O2S": 1}, "dimensions_of_bonding": 0, "is_polar": true, "nearest_neighbours_Å": {"C–H": 1.08, "C–C": 1.39, "O–S": 1.45}, "neighbours": {"C1, C3, C4, C5, C6, C7, C8, C9, C11 and C13": "1 H at 1.08 to 1.09 Å and 2 C at 1.39 to 1.40 Å (C–C–C 119 to 121°)", "C2": "2 C at 1.39 Å (122° apart) and 1 S at 1.77 Å", "C10": "3 H at 1.09 Å and 1 C at 1.52 Å", "C12": "3 C (2 at 1.40 and 1 at 1.51 Å)", "C14": "1 H at 1.10 Å, 2 C at 1.51 and 1.52 Å (C–C–C 116°) and 1 S at 1.83 Å", "H1, H2, H3, H4, H5, H6, H7, H8, H9, H10, H11, H12, H13 and H14": "1 C at 1.08 to 1.10 Å", "O1 and O2": "1 S at 1.45 Å", "S": "2 O at 1.45 Å (119° apart) and 2 C at 1.77 and 1.83 Å"}, "lowest_mixture_of_other_formulas": [{"formula": "CH4", "space_group": "I-43m", "share_of_atoms": 0.403, "formation_energy_eV_per_atom": -0.258, "structure_is_from": "the Materials Project"}, {"formula": "C", "share_of_atoms": 0.371}, {"formula": "H2O", "space_group": "R-3", "share_of_atoms": 0.194, "formation_energy_eV_per_atom": -1.067, "structure_is_from": "the Materials Project"}, {"formula": "S", "share_of_atoms": 0.032}], "energy_above_that_mixture_meV_per_atom": 171}, "structure": {"cell": {"a": 7.369, "b": 5.574, "c": 15.409, "beta": 116.84}, "sites": [["C", "2a", 0, 0.0057, 0], ["C", "2a", 0.0416, 0.1711, 0.4477], ["C", "2a", 0.0524, 0.0337, 0.5974], ["C", "2a", 0.1359, 0.3856, 0.4909], ["C", "2a", 0.1454, 0.2481, 0.6415], ["C", "2a", 0.1877, 0.4223, 0.5885], ["C", "2a", 0.4923, 0.1226, 0.9906], ["C", "2a", 0.5482, 0.3256, 0.9559], ["C", "2a", 0.5472, 0.0994, 0.0892], ["C", "2a", 0.5713, 0.1331, 0.2884], ["C", "2a", 0.6619, 0.5042, 0.0206], ["C", "2a", 0.6588, 0.2802, 0.1542], ["C", "2a", 0.717, 0.4816, 0.119], ["C", "2a", 0.7186, 0.2661, 0.2614], ["H", "2a", 0.0204, 0.1022, 0.1389], ["H", "2a", 0.1684, 0.5199, 0.4489], ["H", "2a", 0.1811, 0.2805, 0.7169], ["H", "2a", 0.2596, 0.4106, 0.1224], ["H", "2a", 0.4051, 0.0186, 0.4407], ["H", "2a", 0.4235, 0.2219, 0.2572], ["H", "2a", 0.5023, 0.345, 0.8787], ["H", "2a", 0.5008, 0.0597, 0.6144], ["H", "2a", 0.5495, 0.0511, 0.7619], ["H", "2a", 0.6265, 0.1273, 0.3669], ["H", "2a", 0.7081, 0.3371, 0.4951], ["H", "2a", 0.7491, 0.4477, 0.292], ["H", "2a", 0.8044, 0.3783, 0.6693], ["H", "2a", 0.9278, 0.1714, 0.9647], ["O", "2a", 0.1086, 0.2553, 0.2978], ["O", "2a", 0.9441, 0.1314, 0.8038], ["S", "2a", 0.9691, 0.1245, 0.3229]], "relaxed_in": "r²SCAN+rVV10", "before_relaxation": {"source": "a measured one from the Crystallography Open Database", "space_group": "Pc", "cell": {"a": 7.47, "b": 5.681, "c": 15.701, "beta": 116.59}, "sites": [["C", "2a", 0, 0.0048, 0], ["C", "2a", 0.038, 0.1629, 0.4454], ["C", "2a", 0.058, 0.041, 0.5956], ["C", "2a", 0.133, 0.375, 0.4849], ["C", "2a", 0.1513, 0.2521, 0.6353], ["C", "2a", 0.1897, 0.4178, 0.5807], ["C", "2a", 0.5016, 0.1165, 0.9986], ["C", "2a", 0.5537, 0.3138, 0.9627], ["C", "2a", 0.5586, 0.0968, 0.0953], ["C", "2a", 0.5719, 0.1583, 0.2897], ["C", "2a", 0.6673, 0.4912, 0.0251], ["C", "2a", 0.668, 0.2761, 0.1576], ["C", "2a", 0.723, 0.4722, 0.1213], ["C", "2a", 0.7276, 0.2668, 0.2635], ["H", "2a", 0.0339, 0.0721, 0.1339], ["H", "2a", 0.1584, 0.4881, 0.4471], ["H", "2a", 0.1894, 0.2835, 0.7006], ["H", "2a", 0.255, 0.439, 0.1089], ["H", "2a", 0.4265, 0.006, 0.4567], ["H", "2a", 0.4494, 0.2532, 0.2623], ["H", "2a", 0.5125, 0.3283, 0.8962], ["H", "2a", 0.523, 0.0395, 0.6194], ["H", "2a", 0.5416, 0.0024, 0.7645], ["H", "2a", 0.6249, 0.1544, 0.3592], ["H", "2a", 0.7062, 0.3748, 0.5012], ["H", "2a", 0.7515, 0.4321, 0.2879], ["H", "2a", 0.7998, 0.4061, 0.6633], ["H", "2a", 0.9353, 0.1485, 0.9722], ["O", "2a", 0.106, 0.2167, 0.2975], ["O", "2a", 0.9232, 0.1399, 0.806], ["S", "2a", 0.9625, 0.1084, 0.3233]]}}, "measured": ["Measured at 100 K: a = 7.470 Å, b = 5.681 Å, c = 15.701 Å and β = 116.59° (Brondel et al., CrystEngComm, 2010; COD 7212442). The relaxed volume is 5.2% smaller. In the measured cell, the relaxed fractional coordinates put every atom but H within 0.23 Å of its measured place, and every H within 0.30 Å. A measured place of H is often rough, above all where it was found with X-rays, which hardly see H and put it too near the atom that it is bonded to."], "notes_on_the_results": {"notes": ["DFT reaches this structure both by itself and after a learned potential has taken the relaxation's first steps. No distortion of lower symmetry was looked for, except any that an order of spins or orbitals brings, so the crystal may be unstable against one.", "Its volume ends 5% smaller than in the measured structure from which it began. The calculation leaves out thermal and zero-point expansion.", "The strongest bonds, judged by their lengths, form separate C₁₄H₁₄O₂S groups, and the shortest contact between those is H–H at 2.14 Å. Between atoms other than H it is C–O at 3.34 Å.", "No moments survive from a start with parallel spins.", "The band gap is indirect, from Γ to a point near k = (0.29, 0.46, −0.06). The least direct gap lies at Γ. Here k is in the reciprocal axes of the conventional cell."]}, "run_times": {"relaxation_and_ground_state": ["The learned potential PET-MAD, first guess at the structure, which DFT may not use (62 atoms): 51 s on 4 vCPUs (AMD EPYC).", "r²SCAN+rVV10 single point, 2 runs (62 atoms, 18 k-points, spin-polarised): 11 to 27 s each on 16 vCPUs.", "r²SCAN+rVV10 relaxation, 4 runs (62 atoms): from 11 s (12 k-points, 10 steps) to 31 s (12 k-points, 6 steps) on 16 vCPUs, summing to 78 s.", "r²SCAN+rVV10 single point with band energies, 3 runs (62 atoms, 18 k-points): from 14 s (bands at 11 k-points) to 34 s (bands at 33 k-points) on 16 vCPUs (Intel Xeon), summing to 76 s.", "Together these used 55 vCPU-minutes."]}}